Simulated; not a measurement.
{"material": "β-AlGaO₃/β-Al₁.₂₅In₀.₂₅Ga₀.₅O₃ on β-AlGaO₃(001)", "family": "junctions of β-Ga₂O₃'s alloys", "design": {"substrate": "beta-AlGaO3", "face": "001", "first": "beta-AlGaO3", "second": "beta-Al1.25In0.25Ga0.5O3"}, "junction": "β-AlGaO₃/β-Al₁.₂₅In₀.₂₅Ga₀.₅O₃ on β-AlGaO₃(001)", "structure": "β-gallia", "substrate": "β-AlGaO₃", "face": "(001)", "method": {"program": "dft", "version": "0.2.0 for most permittivities and relaxations of superlattices", "settings": "PAW at 520 eV. Each layer is relaxed in r²SCAN as a strained bulk crystal. Its band edges are those of a dielectric-dependent hybrid, which is PBE0 with its share of exact exchange set once to the inverse of the layer's electronic permittivity in r²SCAN. r²SCAN adds the shifts from a finer k-mesh and from spin–orbit coupling. The potentials at the atoms of an r²SCAN superlattice line up the two layers, whose middles are held while the interfaces relax, and the barriers are the mean of its two interfaces'."}, "check_against_measurements": {"summary": "The barrier for electrons was compared with 10 measured junctions of β-(Al,Ga)₂O₃ on β-Ga₂O₃ (Bhuiyan et al., 2020, 2021 and 2023; Wakabayashi et al., 2018), each a valence offset from photoemission plus measured gaps, with up to 52% Al, which was rounded to eighths. Its mean error was 0.07 eV in a value and 0.12 eV in a change between two junctions, but nine of the ten come from one laboratory and are uncertain by 0.15 to 0.2 eV, and four are on (100), which isn't offered here since its calculated value depends by up to 0.2 eV on where the alloy's cell is cut. The barrier for holes, on which the type of alignment rests, failed its check, and the face's effect, alloys with In or more Al, other substrates and the gaps are unchecked.", "properties": {"barrier for electrons": {"bar": "met", "least_change_taken_as_resolved": "0.2 eV"}}, "failed": {"barrier for holes": "an error in a change of 0.133 eV, against a bar of 0.06 and 0.125 for predicting no change"}}, "warnings": "An alloy is one small ordered cell, the interfaces are undoped, and the atoms don't vibrate. Whether a layer could be grown, or would relax its strain, separate or take another structure, is untested.", "definitions": "The barrier for electrons is the second layer's conduction edge less the first's, and that for holes is the first's valence edge less the second's. Of the four methods, the last is the result, and the only one that the check against measurements speaks of. The substrate only sets the lattice in the plane. Strain is positive under tension, against a lattice that in an alloy is interpolated linearly between calculated ones.", "barriers_from_the_first_layer_into_the_second_eV": {"r²SCAN": {"electrons": -0.27, "holes": 0.01}, "HSE06": {"electrons": -0.309, "holes": -0.002}, "dielectric-dependent hybrid": {"electrons": -0.307, "holes": 0.025}, "that hybrid with spin–orbit coupling": {"electrons": -0.307, "holes": 0.024}}, "calculated_alignment": "between straddling and staggered, as one barrier is under 0.1 eV", "layers": [{"material": "β-AlGaO₃", "is_an_ordered_model_of_an_alloy": true, "strains_along_the_cell_vectors_in_the_plane_percent": [0.0, 0.0], "principal_strains_in_the_plane_percent": [0.0, 0.0], "strain_along_the_growth_percent": -0.18, "mean_bonds_A": {"Al–O": 1.931, "Ga–O in tetrahedra": 1.842}, "electronic_permittivity_r2scan": 3.34, "share_of_exact_exchange": 0.299, "orbitals_of_the_edges_r2scan": {"valence": {"O 2p": 0.982, "Ga 4p": 0.007}, "conduction": {"O 2s": 0.309, "O 2p": 0.058, "Al 3s": 0.198, "Ga 4s": 0.426, "Ga 4p": 0.008}}, "gap_eV": {"r²SCAN": 3.946, "HSE06": 5.096, "dielectric-dependent hybrid": 6.348, "that hybrid with spin–orbit coupling": 6.349}, "structure_before_relaxing_A": {"symbols": ["O", "O", "O", "O", "O", "O", "O", "O", "O", "O", "O", "O", "Al", "Al", "Al", "Al", "Ga", "Ga", "Ga", "Ga"], "cell": [[12.031, 0.0, 0.0], [0.0, 2.974, 0.0], [-1.37547, 0.0, 5.545978]], "positions": [[1.833813, 0.0, 0.610058], [7.849313, 1.487, 0.610058], [5.61388, 0.0, 1.425316], [11.62938, 1.487, 1.425316], [9.348556, 0.0, 2.423593], [3.333056, 1.487, 2.423593], [1.306973, 0.0, 3.122386], [7.322473, 1.487, 3.122386], [5.04165, 0.0, 4.120662], [-0.97385, 1.487, 4.120662], [8.821716, 0.0, 4.935921], [2.806216, 1.487, 4.935921], [7.508562, 0.0, 1.741437], [1.493062, 1.487, 1.741437], [3.146967, 0.0, 3.804541], [9.162467, 1.487, 3.804541], [10.666239, 0.0, 1.136926], [4.650739, 1.487, 1.136926], [-0.010709, 0.0, 4.409053], [6.004791, 1.487, 4.409053]]}, "structure_after_relaxing_A": {"symbols": ["O", "O", "O", "O", "O", "O", "O", "O", "O", "O", "O", "O", "Al", "Al", "Al", "Al", "Ga", "Ga", "Ga", "Ga"], "cell": [[12.031, 0.0, 0.0], [0.0, 2.974, 0.0], [-1.41516, 0.0, 5.535791]], "positions": [[1.809234, -0.0, 0.648002], [7.824734, 1.487, 0.648002], [5.663588, -0.0, 1.438131], [11.679088, 1.487, 1.438131], [9.301031, -0.0, 2.425845], [3.285531, 1.487, 2.425845], [1.314809, -0.0, 3.109946], [7.330309, 1.487, 3.109946], [4.952252, -0.0, 4.09766], [-1.063248, 1.487, 4.09766], [8.806607, -0.0, 4.887789], [2.791107, 1.487, 4.887789], [7.492344, -0.0, 1.759351], [1.476844, 1.487, 1.759351], [3.123496, -0.0, 3.77644], [9.138996, 1.487, 3.77644], [10.650722, -0.0, 1.130637], [4.635222, 1.487, 1.130637], [-0.034882, -0.0, 4.405154], [5.980618, 1.487, 4.405154]]}}, {"material": "β-Al₁.₂₅In₀.₂₅Ga₀.₅O₃", "is_an_ordered_model_of_an_alloy": true, "strains_along_the_cell_vectors_in_the_plane_percent": [-1.04, -1.03], "principal_strains_in_the_plane_percent": [-1.04, -1.03], "strain_along_the_growth_percent": 0.86, "mean_bonds_A": {"In–O": 2.12, "Al–O": 1.94, "Al–O in tetrahedra": 1.778, "Ga–O in tetrahedra": 1.832}, "electronic_permittivity_r2scan": 3.3, "share_of_exact_exchange": 0.303, "orbitals_of_the_edges_r2scan": {"valence": {"O 2p": 0.977, "Al 3p": 0.012}, "conduction": {"O 2s": 0.278, "O 2p": 0.118, "In 5s": 0.183, "In 5p": 0.008, "Al 3s": 0.147, "Al 3p": 0.015, "Ga 4s": 0.247}}, "gap_eV": {"r²SCAN": 3.686, "HSE06": 4.785, "dielectric-dependent hybrid": 6.066, "that hybrid with spin–orbit coupling": 6.066}, "structure_before_relaxing_A": {"symbols": ["O", "O", "O", "O", "O", "O", "O", "O", "O", "O", "O", "O", "In", "Al", "Al", "Al", "Al", "Ga", "Al", "Ga"], "cell": [[12.031, 0.0, 0.0], [0.0, 2.974, 0.0], [-1.346416, 0.0, 5.619891]], "positions": [[1.837009, 0.0, 0.618188], [7.852509, 1.487, 0.618188], [5.621347, 0.0, 1.444312], [11.636847, 1.487, 1.444312], [9.361253, 0.0, 2.455892], [3.345753, 1.487, 2.455892], [1.323331, 0.0, 3.163999], [7.338831, 1.487, 3.163999], [5.063237, 0.0, 4.175579], [-0.952263, 1.487, 4.175579], [8.847575, 0.0, 5.001703], [2.832075, 1.487, 5.001703], [7.517685, 0.0, 1.764646], [1.502185, 1.487, 1.764646], [3.166899, 0.0, 3.855245], [9.182399, 1.487, 3.855245], [10.672195, 0.0, 1.152078], [4.656695, 1.487, 1.152078], [0.012389, 0.0, 4.467813], [6.027889, 1.487, 4.467813]]}, "structure_after_relaxing_A": {"symbols": ["O", "O", "O", "O", "O", "O", "O", "O", "O", "O", "O", "O", "In", "Al", "Al", "Al", "Al", "Ga", "Al", "Ga"], "cell": [[12.031, 0.0, 0.0], [0.0, 2.974, 0.0], [-1.332126, 0.0, 5.633246]], "positions": [[1.793037, -0.0, 0.638596], [7.972461, 1.487, 0.457226], [5.460767, -0.0, 1.34154], [11.660996, 1.487, 1.469716], [9.572359, 0.0, 2.577426], [3.225912, 1.487, 2.440706], [1.274186, -0.0, 3.16452], [7.463097, 1.487, 3.360714], [4.935332, -0.0, 4.086914], [-0.827766, 1.487, 4.267168], [9.081413, 0.0, 5.101284], [2.754519, 1.487, 4.881368], [7.522307, 0.0, 1.814096], [1.43133, 1.487, 1.788391], [3.087423, -0.0, 3.761734], [9.359136, 1.487, 3.978514], [10.7533, 0.0, 1.20834], [4.444639, 1.487, 1.035555], [0.073417, 0.0, 4.528838], [5.950877, 1.487, 4.429815]]}}], "superlattice": {"thicknesses_A": {"β-Al₁.₂₅In₀.₂₅Ga₀.₅O₃": 14.1, "β-AlGaO₃": 13.8}, "atoms_held": [1, 4, 7, 10, 13, 16, 19, 21, 23, 25, 26, 28, 31, 34, 37, 39, 41, 44, 46, 48, 51, 53, 54, 56, 58, 60, 63, 66, 69, 72, 75, 78, 80, 82, 85, 88, 91, 93, 95, 98], "structure_before_relaxing_A": {"symbols": ["O", "O", "O", "O", "O", "O", "O", "O", "O", "O", "O", "O", "O", "O", "O", "O", "O", "O", "O", "O", "O", "O", "O", "O", "O", "O", "O", "O", "O", "O", "In", "In", "In", "Al", "Al", "Al", "Al", "Al", "Al", "Al", "Al", "Al", "Al", "Ga", "Ga", "Ga", "Al", "Al", "Ga", "Ga", "O", "O", "O", "O", "O", "O", "O", "O", "O", "O", "O", "O", "O", "O", "O", "O", "O", "O", "O", "O", "O", "O", "O", "O", "O", "O", "O", "O", "O", "O", "Al", "Al", "Al", "Al", "Al", "Al", "Al", "Al", "Al", "Al", "Ga", "Ga", "Ga", "Ga", "Ga", "Ga", "Ga", "Ga", "Ga", "Ga"], "cell": [[12.031, 0.0, 0.0], [0.0, 2.974, 0.0], [5.162785, 0.0, 27.922592]], "positions": [[1.793037, 0.0, 0.638596], [12.491911, 0.0, 6.271842], [11.159785, 0.0, 11.905088], [7.972461, 1.487, 0.457226], [6.640335, 1.487, 6.090472], [5.308209, 1.487, 11.723718], [5.460767, 0.0, 1.34154], [4.128641, 0.0, 6.974786], [2.796515, 0.0, 12.608032], [11.660996, 1.487, 1.469716], [10.32887, 1.487, 7.102962], [8.996744, 1.487, 12.736208], [9.572359, 0.0, 2.577426], [8.240233, 0.0, 8.210672], [6.908107, 0.0, 13.843918], [3.225912, 1.487, 2.440706], [1.893786, 1.487, 8.073952], [12.59266, 1.487, 13.707198], [1.274186, 0.0, 3.16452], [11.97306, 0.0, 8.797766], [7.463097, 1.487, 3.360714], [6.130971, 1.487, 8.99396], [4.935332, 0.0, 4.086914], [3.603206, 0.0, 9.72016], [11.203234, 1.487, 4.267168], [9.871108, 1.487, 9.900414], [9.081413, 0.0, 5.101284], [7.749287, 0.0, 10.73453], [2.754519, 1.487, 4.881368], [13.453393, 1.487, 10.514614], [7.522307, 0.0, 1.814096], [6.190181, 0.0, 7.447342], [4.858055, 0.0, 13.080588], [1.43133, 1.487, 1.788391], [12.130204, 1.487, 7.421637], [10.798078, 1.487, 13.054883], [3.087423, 0.0, 3.761734], [1.755297, 0.0, 9.39498], [9.359136, 1.487, 3.978514], [8.02701, 1.487, 9.61176], [10.7533, 0.0, 1.20834], [9.421174, 0.0, 6.841586], [8.089048, 0.0, 12.474832], [4.444639, 1.487, 1.035555], [3.112513, 1.487, 6.668801], [13.811387, 1.487, 12.302047], [12.104417, 0.0, 4.528838], [10.772291, 0.0, 10.162084], [5.950877, 1.487, 4.429815], [4.618751, 1.487, 10.063061], [9.802339, 0.0, 17.499013], [8.387179, 0.0, 23.034804], [3.786839, 1.487, 17.499013], [14.402679, 1.487, 23.034804], [13.656693, 0.0, 18.289142], [12.241533, 0.0, 23.824932], [7.641193, 1.487, 18.289142], [6.226033, 1.487, 23.824932], [5.263136, 0.0, 19.276855], [15.878976, 0.0, 24.812646], [11.278636, 1.487, 19.276855], [9.863476, 1.487, 24.812646], [10.723074, 0.0, 14.425165], [9.307914, 0.0, 19.960956], [7.892754, 0.0, 25.496748], [4.707574, 1.487, 14.425165], [15.323414, 1.487, 19.960956], [13.908254, 1.487, 25.496748], [14.360517, 0.0, 15.412879], [12.945357, 0.0, 20.948671], [11.530197, 0.0, 26.484462], [8.345017, 1.487, 15.412879], [6.929857, 1.487, 20.948671], [5.514697, 1.487, 26.484462], [6.183872, 0.0, 16.203009], [4.768712, 0.0, 21.7388], [15.384552, 0.0, 27.27459], [12.199372, 1.487, 16.203009], [10.784212, 1.487, 21.7388], [9.369052, 1.487, 27.27459], [3.454449, 0.0, 18.610362], [14.070289, 0.0, 24.146152], [9.469949, 1.487, 18.610362], [8.054789, 1.487, 24.146152], [12.531761, 0.0, 15.09166], [11.116601, 0.0, 20.62745], [9.701441, 0.0, 26.163241], [6.516261, 1.487, 15.09166], [5.101101, 1.487, 20.62745], [15.716941, 1.487, 26.163241], [6.612827, 0.0, 17.981648], [5.197667, 0.0, 23.517438], [12.628327, 1.487, 17.981648], [11.213167, 1.487, 23.517438], [9.373383, 0.0, 15.720373], [7.958223, 0.0, 21.256164], [6.543063, 0.0, 26.791955], [3.357883, 1.487, 15.720373], [13.973723, 1.487, 21.256164], [12.558563, 1.487, 26.791955]]}, "structure_after_relaxing_A": {"symbols": ["O", "O", "O", "O", "O", "O", "O", "O", "O", "O", "O", "O", "O", "O", "O", "O", "O", "O", "O", "O", "O", "O", "O", "O", "O", "O", "O", "O", "O", "O", "In", "In", "In", "Al", "Al", "Al", "Al", "Al", "Al", "Al", "Al", "Al", "Al", "Ga", "Ga", "Ga", "Al", "Al", "Ga", "Ga", "O", "O", "O", "O", "O", "O", "O", "O", "O", "O", "O", "O", "O", "O", "O", "O", "O", "O", "O", "O", "O", "O", "O", "O", "O", "O", "O", "O", "O", "O", "Al", "Al", "Al", "Al", "Al", "Al", "Al", "Al", "Al", "Al", "Ga", "Ga", "Ga", "Ga", "Ga", "Ga", "Ga", "Ga", "Ga", "Ga"], "cell": [[12.031, 0.0, 0.0], [0.0, 2.974, 0.0], [5.162785, 0.0, 27.922592]], "positions": [[1.801802, -0.0, 0.691915], [12.491911, 0.0, 6.271842], [11.178364, 0.0, 11.892427], [8.027323, 1.487, 0.448134], [6.640335, 1.487, 6.090472], [5.292222, 1.487, 11.70585], [5.468955, -0.0, 1.399257], [4.128641, 0.0, 6.974786], [2.7543, -0.0, 12.576592], [11.649566, 1.487, 1.433109], [10.32887, 1.487, 7.102962], [9.001202, 1.487, 12.734826], [9.57818, 0.0, 2.577499], [8.240233, 0.0, 8.210672], [6.848211, 0.0, 13.766965], [3.222579, 1.487, 2.461893], [1.893786, 1.487, 8.073952], [12.600161, 1.487, 13.720609], [1.267594, -0.0, 3.170196], [11.97306, 0.0, 8.797766], [7.463291, 1.487, 3.354402], [6.130971, 1.487, 8.99396], [4.930871, -0.0, 4.108613], [3.603206, 0.0, 9.72016], [11.205434, 1.487, 4.263241], [9.871108, 1.487, 9.900414], [9.081413, 0.0, 5.101284], [7.750094, 0.0, 10.725361], [2.754519, 1.487, 4.881368], [13.441264, 1.487, 10.502099], [7.536003, 0.0, 1.797361], [6.190181, 0.0, 7.447342], [4.789017, -0.0, 13.037693], [1.416173, 1.487, 1.818016], [12.130204, 1.487, 7.421637], [10.81523, 1.487, 13.039745], [3.091826, -0.0, 3.770292], [1.755297, 0.0, 9.39498], [9.356951, 1.487, 3.974528], [8.02701, 1.487, 9.61176], [10.727766, -0.0, 1.180338], [9.421174, 0.0, 6.841586], [8.083383, 0.0, 12.457911], [4.460822, 1.487, 1.07779], [3.112513, 1.487, 6.668801], [13.77641, 1.487, 12.290028], [12.104417, 0.0, 4.528838], [10.774383, 0.0, 10.152028], [5.950877, 1.487, 4.429815], [4.615029, 1.487, 10.046119], [9.828774, 0.0, 17.517319], [8.387179, 0.0, 23.034804], [3.770934, 1.487, 17.507785], [14.402679, 1.487, 23.034804], [13.656693, 0.0, 18.289142], [12.2487, -0.0, 23.845413], [7.641193, 1.487, 18.289142], [6.223297, 1.487, 23.802461], [5.263136, 0.0, 19.276855], [15.89628, -0.0, 24.836403], [11.278636, 1.487, 19.276855], [9.853161, 1.487, 24.795006], [10.68075, -0.0, 14.394013], [9.307914, 0.0, 19.960956], [7.871928, 0.0, 25.46927], [4.727879, 1.487, 14.58443], [15.323414, 1.487, 19.960956], [13.937912, 1.487, 25.494972], [14.32965, 0.0, 15.358738], [12.945357, 0.0, 20.948671], [11.476024, -0.0, 26.47798], [8.395375, 1.487, 15.463873], [6.929857, 1.487, 20.948671], [5.558094, 1.487, 26.483572], [6.245811, 0.0, 16.218084], [4.768712, 0.0, 21.7388], [15.497461, 0.0, 27.365715], [12.186473, 1.487, 16.187979], [10.784212, 1.487, 21.7388], [9.277757, 1.487, 27.218267], [3.454449, 0.0, 18.610362], [14.103169, 0.0, 24.152163], [9.469949, 1.487, 18.610362], [8.03633, 1.487, 24.134931], [12.486216, -0.0, 15.052839], [11.116601, 0.0, 20.62745], [9.658359, -0.0, 26.123439], [6.593815, 1.487, 15.126664], [5.101101, 1.487, 20.62745], [15.748807, 1.487, 26.232291], [6.621144, -0.0, 17.995557], [5.197667, 0.0, 23.517438], [12.618115, 1.487, 17.975381], [11.213167, 1.487, 23.517438], [9.401327, 0.0, 15.744486], [7.958223, 0.0, 21.256164], [6.564903, -0.0, 26.817537], [3.292399, 1.487, 15.757694], [13.973723, 1.487, 21.256164], [12.524714, 1.487, 26.689775]]}}, "run_times": ["r²SCAN relaxation of a strained layer in the DFT code, 2 runs (20 atoms): 24 to 29 s each on 16 vCPUs (AMD EPYC, Intel Xeon).", "r²SCAN bands and permittivity of a strained layer in the DFT code, 2 runs (20 atoms): 99 to 111 s each on 16 vCPUs (AMD EPYC).", "r²SCAN, HSE06, dielectric-dependent hybrid and spin–orbit levels of a strained layer in the DFT code, 2 runs (20 atoms): 83 to 104 s each on 16 vCPUs (Intel Xeon).", "r²SCAN relaxation of the superlattice (100 atoms): 75 s on 16 vCPUs (AMD EPYC)."]}